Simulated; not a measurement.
{"formula": "LaBi2O4F", "space_group": "P4/mmm", "property": "effective masses", "method": {"name": "r²SCAN without spin–orbit coupling or phonons, as the bare bands' conductivity masses, averaged over each edge's carriers at 300 K", "program": "The DFT code and BoltzTraP2 26.3.1", "known_error": "In our tests against HSE06 with spin–orbit coupling, r²SCAN's mean masses were 8% off for the electrons of 12 semiconductors and 13% off for the holes of nine, which were mostly too light."}, "notes": ["A carrier's mass is the harmonic mean over directions.", "The distance to the next band is the least at one k-point, among the states within 0.1 eV of the edge.", "Spin–orbit coupling on its heavy atoms can change the masses markedly.", "Coordinates of k are in the reciprocal axes of the conventional cell.", "The remaining notes are on the crystal's structure and ground state.", "The gap in r²SCAN is typically 20 to 30% too narrow, by our tests.", "With spin–orbit coupling a gap in r²SCAN is usually too narrow, so it needn't be nearer the real one than the gap without."], "structure": {"cell": {"a": 3.895, "c": 8.767}, "sites": [["La", "1a", 0, 0, 0], ["Bi", "2h", 0.5, 0.5, 0.2995], ["O", "4i", 0, 0.5, 0.1755], ["F", "1b", 0, 0, 0.5]], "relaxed_in": "r²SCAN", "starting_structure": "a calculated one from the Open Quantum Materials Database"}, "values": {"electron_mass_mₑ": 0.32, "electron_masses_by_direction_mₑ": {"in the ab plane": 0.27, "along c": 0.48}, "electron_density_of_states_mass_mₑ": 0.32, "effective_density_of_conduction_states_at_300_K_per_cm3": 4.5e+18, "conduction_bottom_at": "Γ", "distance_to_the_next_conduction_band_eV": 2.95, "hole_mass_mₑ": 1.5, "hole_masses_by_direction_mₑ": {"in the ab plane": 2.2, "along c": 0.9}, "hole_density_of_states_mass_mₑ": 4.1, "effective_density_of_valence_states_at_300_K_per_cm3": 2.1e+20, "valence_top_at": "near k = (0.33, 0, 0)", "distance_to_the_next_valence_band_eV": 0.31}, "ground_state": {"method": "r²SCAN", "program": "dft", "energy_above_hull_meV_per_atom": 89, "magnetic_order": "none"}, "run_times": {"this_property": ["r²SCAN single point with band energies, 3 runs (8 atoms, 64 k-points): from 5 s (bands at 1 k-point) to 10 s (bands at 54 k-points) on 4 vCPUs (AMD EPYC), summing to 23 s.", "r²SCAN single point with band energies, 4 runs (8 atoms, 64 k-points): from 6 s (bands at 250 k-points) to 10 s (bands at 320 k-points) on 16 vCPUs (AMD EPYC), summing to 33 s.", "BoltzTraP2, band interpolation and Boltzmann transport (8 atoms, 4 bands, 574 irreducible k-points): 27 s on 4 vCPUs (AMD EPYC).", "Together these used 12 vCPU-minutes."]}}